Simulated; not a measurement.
{"formula": "Fe5Al4Si", "space_group": "P4/mmm", "property": "electron–phonon coupling and superconductivity", "method": {"name": "An attempt at harmonic phonons and their coupling to the electrons by linear response in r²SCAN, without spin–orbit coupling, and then at the isotropic Eliashberg equations, with an assumed μ* of 0.13, the conventional value (arXiv:cond-mat/9604124), which we take at the phonons' root mean square energy", "program": "dft", "known_error": "In our tests on 39 superconductors it gave 0.3 to 5.5 times the measured transition temperature, and typically 1.3 times, on 20 its λ was typically 1.5 times the value inferred from experiment, and a few metals that hardly superconduct, or don't, got transitions of up to 12 K."}, "notes": ["The DFT code relaxed the crystal again in r²SCAN, where its volume is 6.3% smaller, its cell's proportions change by 13% and its atoms move by up to 0.22 Å. Linear response gave its harmonic phonons and their coupling to the electrons, on a mesh that stands for a supercell 11 Å wide. The electrons' smearing of 0.4 eV, with which the phonons were calculated, can hide a weak charge-density wave. For the sums over the Fermi surface, the phonons and their coupling were interpolated onto a much denser mesh.", "Spin fluctuations are left out, and if they are strong here they would lower the transition, or remove it.", "The remaining notes are on the crystal's structure and ground state.", "Another structure of this formula, one from Alexandria in space group P4/mmm too, with much the same sites, lies 8 meV per atom below the crystal.", "r²SCAN puts the magnetic metals Cr, Fe and Co too low in energy beside many of their compounds, so one that has been made can seem unstable, most of all where that element is among its competing phases.", "r²SCAN can give a metal moments that are too large, or that the real one lacks, and can choose the wrong order."], "caution": "Some of these results are doubtful; see the notes after them.", "values": {"electron_phonon_coupling_lambda": null, "superconducting_temperature_K": null}, "structure": {"cell": {"a": 2.756, "c": 15.727}, "sites": [["Fe", "1a", 0, 0, 0], ["Fe", "2g", 0, 0, 0.2116], ["Fe", "2g", 0, 0, 0.415], ["Al", "2h", 0.5, 0.5, 0.1063], ["Al", "2h", 0.5, 0.5, 0.3179], ["Si", "1d", 0.5, 0.5, 0.5]], "relaxed_in": "r²SCAN", "starting_structure": "a calculated one from the Alexandria database"}, "ground_state": {"method": "r²SCAN", "program": "dft", "energy_above_hull_meV_per_atom": 36, "magnetic_order": "antiferromagnetic"}, "notes_on_the_results": {"notes": ["No value is given. The ground state has moments, which a run in PBEsol didn't keep, and this calculation is of the crystal without them.", "The run's numbers follow all the same. They may be far off.", "Coupling: λ = 0.35, with 1.18 states per eV per atom at r²SCAN's Fermi level. The phonons that couple have a logarithmic mean of 22.9 meV and a root mean square of 26.1 meV, so λ⟨ω²⟩ = 236 meV². That product goes inversely as the mass of the atoms that move, so it weighs light atoms most, and compares the strength of scattering only between crystals of like masses. The highest phonon is 51.5 meV.", "Phonons under 22.4 meV give half of λ. By wavevector, the 39% of the zone that couples most strongly gives half. The three lowest of the 30 branches give 39%. By the atoms that move, Fe gives 0.24, Al gives 0.09 and Si gives 0.02.", "Transition: the isotropic Eliashberg equations give 0.12 K with an assumed repulsion of μ* = 0.13 at the phonons' root mean square energy, 0.40 K with 0.10 and none down to 0.1 K with 0.16. McMillan's formula gives 0.13 K, and Allen and Dynes's 0.13 K.", "The anisotropic equations, which let the gap vary over the Fermi surface as it can in a clean crystal, and follow the density of states away from the Fermi level, give 0.34 K. At a quarter of that temperature, the middle 90% of the states at the Fermi level have gaps of 0.013 to 0.068 meV, a spread of 136% of their mean. With a transition under 1 K, that spread is unsure, and isn't among the values.", "The coupling makes the electrons 1 + λ = 1.35 times as heavy, and with that their heat capacity over the temperature is γ = 37.42 mJ/(mol K²) per formula unit. The bands alone give a plasma energy of E = 5.4 eV and a Fermi speed of v = 0.33 × 10⁶ m/s, in the mean over directions. Without defects, the London penetration depth is then ħc√(1 + λ)/E = 42 nm. Mitrović's fit gives a superconducting gap of Δ = 0.0176 meV for the isotropic transition, and so a coherence length of ħv/(πΔ(1 + λ)) = 2880 nm.", "With an eighth of the points on the mesh for the Fermi surface, λ comes out within 1%, and the transition within 0.1 K. The full mesh's density of states is within 3% of the converged one. The phonons' own mesh wasn't refined. At q = (0, 0, 0.5), q = (0.5, 0, 0.5) and q = (0.5, 0.5, 0.5) in the reciprocal axes of the cell that is given, where a distortion would double the primitive cell, the phonons are merely interpolated, so an instability there could be missed."]}, "run_times": {"this_property": ["r²SCAN single point, 2 runs (10 atoms): 7 s (64 k-points) and 14 s (784 k-points) on 4 vCPUs (AMD EPYC).", "r²SCAN relaxation, 2 runs (10 atoms): 8 s (507 k-points, 4 steps) and 10 s (392 k-points, 6 steps) on 16 vCPUs (AMD EPYC).", "r²SCAN DFPT electron–phonon coupling with its ground state, Boltzmann resistivity and Eliashberg equations (10 atoms, 432 k-points, 16-point q-mesh, 8,192-point fine k- and q-mesh): 23 min on 60 vCPUs (Intel Xeon).", "Together these used 23 vCPU-hours."]}}